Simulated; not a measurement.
{"formula": "SrCo2Ge2", "space_group": "I4/mmm", "property": "shifts of the vibrations at Γ with pressure", "method": {"name": "harmonic modes at Γ, from force constants by displacements in r²SCAN, in cells with 2% less and more volume, with the shape and atoms relaxed, in the same magnetic order", "program": "The DFT code, with our own scripts for the modes and their slopes", "known_error": "In our only test on a metal, Sb, the slope was nearly twice the measured one, while in 14 insulators without moments, half of 62 measured slopes, all under 10 cm⁻¹ per GPa, were met within 0.4."}, "notes": ["A Grüneisen parameter is −d ln ν/d ln V, and a slope is that times the frequency over the bulk modulus, both at zero pressure and 0 K.", "In our tests, two codes' Grüneisen parameters differed by up to 0.15 for lines above 170 cm⁻¹, and mostly by up to 0.4 for those from 90 to 150, and none under 90 was compared. For a line near 90 cm⁻¹ that pressure softens fast, they were −5.9 and −4.4.", "In our tests on 20 non-magnetic metals in r²SCAN, 1.5 times the k-points along each axis changed the highest line's Grüneisen parameter by 3% or less in 18, and by 10 and 14% in the other two.", "The magnetic order lowers the symmetry, and so splits some lines. Their means are given.", "The k-points can move a metal's low modes far: in our tests a denser mesh raised one by half in one metal, and made a large imaginary one real in another.", "The remaining notes are on the crystal's structure and ground state.", "r²SCAN can give a metal moments that are too large, or that the real one lacks, and can choose the wrong order."], "caution": "Some of these results are doubtful; see the notes after them.", "values": {"highest_mode_slope_cm-1_per_GPa": 3.3, "highest_mode_gruneisen_parameter": 0.85, "least_gruneisen_parameter_of_modes_from_50_cm-1": 0.85, "modes": [{"frequency_cm-1": 123, "symmetry": "Eg", "allowed_in": "Raman", "gruneisen_parameter": 1.3, "slope_cm-1_per_GPa": 2.3, "kinetic_energy_and_motion": "Ge 53%, Co 47%"}, {"frequency_cm-1": 137, "symmetry": "Eu", "allowed_in": "infrared", "gruneisen_parameter": 2.2, "slope_cm-1_per_GPa": 4.4, "kinetic_energy_and_motion": "Sr 74%, Co 16%"}, {"frequency_cm-1": 140, "symmetry": "A2u", "allowed_in": "infrared", "gruneisen_parameter": 1.9, "slope_cm-1_per_GPa": 3.9, "kinetic_energy_and_motion": "Sr 74%, Ge 18%"}, {"frequency_cm-1": 174, "symmetry": "A1g", "allowed_in": "Raman", "gruneisen_parameter": 1.5, "slope_cm-1_per_GPa": 3.8, "kinetic_energy_and_motion": "Ge 100%"}, {"frequency_cm-1": 200, "symmetry": "B1g", "allowed_in": "Raman", "gruneisen_parameter": 1.27, "slope_cm-1_per_GPa": 3.7, "kinetic_energy_and_motion": "Co 100%"}, {"frequency_cm-1": 243, "symmetry": "A2u", "allowed_in": "infrared", "gruneisen_parameter": 1.16, "slope_cm-1_per_GPa": 4.1, "kinetic_energy_and_motion": "Co 59%, Ge 40%; stretches Co–Ge"}, {"frequency_cm-1": 263, "symmetry": "Eg", "allowed_in": "Raman", "gruneisen_parameter": 1.01, "slope_cm-1_per_GPa": 3.9, "kinetic_energy_and_motion": "Co 53%, Ge 47%; stretches Co–Ge"}, {"frequency_cm-1": 266, "symmetry": "Eu", "allowed_in": "infrared", "gruneisen_parameter": 0.85, "slope_cm-1_per_GPa": 3.3, "kinetic_energy_and_motion": "Co 50%, Ge 49%; stretches Co–Ge"}], "bulk_modulus_GPa": 69, "percent_change_of_axes_for_1_percent_of_volume": {"a": 0.24, "c": 0.51}}, "structure": {"cell": {"a": 4.095, "c": 10.686}, "sites": [["Sr", "2a", 0, 0, 0], ["Co", "4d", 0, 0.5, 0.25], ["Ge", "4e", 0, 0, 0.3599]], "relaxed_in": "r²SCAN", "starting_structure": "a calculated one from the Materials Project"}, "ground_state": {"method": "r²SCAN", "program": "dft", "energy_above_hull_meV_per_atom": 0, "magnetic_order": "antiferromagnetic"}, "notes_on_the_results": {"notes": ["In frozen waves, with the same functional and other k-points, the mode nearest to the one at 123 cm⁻¹ lies at 134, so that frequency is doubtful.", "If it's really a metal, free electrons largely hide the infrared lines.", "A separate calculation of its harmonic spectrum, by frozen waves, found no imaginary mode at its own wavevectors.", "The remaining notes are on the crystal's structure and ground state.", "In its magnetic order, a distortion strains the crystal by up to 0.3%, which is averaged out in the structure that is given."]}, "run_times": {"this_property": ["r²SCAN relaxation in a fixed cell, 8 runs (10 atoms, 560 k-points, spin-polarised): from 31 s (1 step) to 74 s (3 steps) on 16 vCPUs (Intel Xeon), summing to 6.5 min.", "r²SCAN finite-difference Γ-point phonons with their ground state, 3 runs (10 atoms, 560 k-points, spin-polarised): 23 to 33 min each on 16 vCPUs (Intel Xeon), summing to 83 min.", "Together these used 24 vCPU-hours."]}}